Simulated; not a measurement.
{"material": "amorphous Zr₀.₈Mg₀.₂O₁.₈ on monolayer MoS₂", "family": "amorphous insulators on monolayer channels", "design": {"channel": "MoS2", "host": "Zr", "guest": "Mg", "share": 0.2, "nitrogen": 0}, "what": "one periodic stack of amorphous Zr₀.₈Mg₀.₂O₁.₈ and monolayer MoS₂, with two interfaces", "formula": "Mg8Mo12Zr32H8O76S24", "method": "A stack is periodic, with one perfect trigonal prismatic sheet of 12 formula units between the two faces of a film of the insulator. The film was melted and quenched alone by the learned potential PET-MAD, with every mass set to 25 u, and four hydrogens on each face, which extra anions balance (two H₂O in an oxide). Restraints kept it within 21 Å, the anions apart, and each hydrogen on an anion near its face. That potential, with D3's dispersion, laid the sheet on the film and set the stack's height. Then r²SCAN+rVV10 relaxed its atoms for up to about eight steps at Γ, and r²SCAN at one other k-point lined up the sheet and the film's middle by the potentials at their atoms. The insulator's edges are medians over 6 cells of the glass alone, which PET-MAD quenched and r²SCAN relaxed. They are from PBE0 with 1/ε∞ of exact exchange, in one snapshot of PET-MAD's zero-point and 300 K vibrations. The sheet is cut from the 2H crystal, as r²SCAN+rVV10 relaxes that. Its edges are the free sheet's in HSE06, each moved as spin–orbit coupling moves r²SCAN's. The code is our DFT code, but for the crystal, the spin–orbit shifts and the glass's ε∞, which are VASP's.", "check_against_measurements": {"summary": "This method failed its check, against 20 barriers for holes by photoemission on MoS₂ and WS₂ of one or more layers. A change of insulator was 1.31 eV off (root mean square), where 0.5 was allowed and predicting no change gives 1.28. The values were 1.0 eV off, and the worst, one each of TiO₂ and ZnO, 2.5 eV. Three changes of channel on silica were 0.95 eV off, against 0.57. Six conduction edges by internal photoemission were from 0.4 eV too low to 1.4 eV too high. These figures are from before hydrogen was tethered to the anions in the melt. The channel's gap, which the barrier for electrons subtracts, is unchecked, as are the density, the permittivity and the bonds.", "properties": {}}, "caveats": ["The barriers rest on the dipoles of the film's faces, which the potential and the assumed amount of hydrogen set, and the standard errors leave that out. The potential feels no long-range field, and nothing keeps a film unpolarised. So a stack's barriers are for the film's middle, between faces whose own can differ by 2 eV. An insulator that is grown on a sheet may meet it quite differently, and its screening of the sheet's gap isn't included.", "A stack has a gap if r²SCAN gives it over 0.3 eV at its one k-point. The others are averaged in, and the mean is unsound if they are the majority.", "By our own rule, a cell is partly crystallised if its cations' strongest Bragg peak is over half a perfect crystal's. Glassy ones have 0.15 to 0.4 of it, and some lie between.", "The hybrid's gaps of these glasses can miss those of real films by about 2 eV either way. Silica's is 9.9 eV against a measured 8.9 (Afanas'ev and Stesmans, 2000).", "The quick quench leaves defects in some films, such as molecules of water, or silicon with under four anions."], "against_photoemission": "This very pair wasn't compared. In the check's ZrO₂ on monolayer MoS₂, the barrier for holes is 1.51 eV below one group's measured value. In the check's ZrO₂ on multilayer MoS₂, the barrier for holes is 0.23 eV above one group's measured value. Those two groups' measurements conflict by about 1.7 eV, once the calculated change with thickness is allowed for. This design may miss by another amount.", "this_stack": {"electron_barrier_ev": 2.249, "hole_barrier_ev": 1.539, "r2scan_gap_at_one_k_point_ev": 2.082}, "mean_of_all_stacks": {"electron_barrier_ev": 2.257, "hole_barrier_ev": 1.531, "percent_with_a_gap": 100.0}, "partly_crystallised": false, "strongest_bragg_peak_of_the_cations": 0.244, "closest_pair_across_without_hydrogen": {"atoms": "S–O", "angstrom": 2.78}, "hydrogens_on_no_anion": 0, "oxygens_with_two_or_more_hydrogens": 0, "quench_ps": 14.4, "structure_from_learned_potential": {"lattice_angstrom": [[11.0, 0.0, 0.0], [-5.5, 9.526, 0.0], [0.0, 0.0, 24.041]], "sites_fractional": [["Mo", 0.1894, 0.6718, 0.0608], ["S", 0.8538, 0.3365, 0.9967], ["S", 0.8562, 0.34, 0.1261], ["Mo", 0.355, 0.0056, 0.0625], ["S", 0.0215, 0.6716, 0.9966], ["S", 0.0193, 0.6696, 0.1235], ["Mo", 0.1874, 0.1726, 0.0624], ["S", 0.8541, 0.8397, 0.9967], ["S", 0.8538, 0.8381, 0.1262], ["Mo", 0.3541, 0.505, 0.0612], ["S", 0.0217, 0.1716, 0.9974], ["S", 0.0209, 0.1729, 0.1266], ["Mo", 0.5215, 0.8392, 0.0615], ["S", 0.1879, 0.5046, 0.9963], ["S", 0.1882, 0.5056, 0.1258], ["Mo", 0.5208, 0.3388, 0.0626], ["S", 0.1873, 0.006, 0.9983], ["S", 0.1865, 0.0051, 0.1266], ["Mo", 0.6875, 0.6724, 0.061], ["S", 0.3542, 0.3373, 0.9973], ["S", 0.3537, 0.34, 0.1268], ["Mo", 0.8543, 0.0054, 0.0621], ["S", 0.5207, 0.6723, 0.9965], ["S", 0.5208, 0.6721, 0.1257], ["Mo", 0.6897, 0.1719, 0.0629], ["S", 0.3554, 0.8408, 0.9966], ["S", 0.355, 0.8382, 0.1263], ["Mo", 0.8526, 0.5028, 0.0605], ["S", 0.525, 0.1738, 0.9996], ["S", 0.5216, 0.1723, 0.1275], ["Mo", 0.0197, 0.8387, 0.0612], ["S", 0.6857, 0.5038, 0.9965], ["S", 0.6887, 0.5068, 0.1259], ["Mo", 0.0214, 0.3384, 0.0614], ["S", 0.6887, 0.0063, 0.9976], ["S", 0.6875, 0.0042, 0.1269], ["Mg", 0.3921, 0.019, 0.7161], ["Zr", 0.2136, 0.8842, 0.3038], ["O", 0.1361, 0.063, 0.4422], ["O", 0.0863, 0.8664, 0.6521], ["O", 0.9376, 0.0589, 0.6472], ["O", 0.8459, 0.0452, 0.4711], ["O", 0.9247, 0.563, 0.426], ["O", 0.791, 0.1876, 0.6384], ["O", 0.8647, 0.6721, 0.6064], ["O", 0.5361, 0.8651, 0.4428], ["O", 0.3612, 0.0837, 0.7894], ["Zr", 0.3987, 0.4808, 0.7975], ["O", 0.6478, 0.0392, 0.553], ["O", 0.3896, 0.0932, 0.8987], ["Zr", 0.1267, 0.7652, 0.4245], ["O", 0.4769, 0.7695, 0.5469], ["O", 0.1263, 0.449, 0.3396], ["O", 0.4641, 0.5841, 0.4514], ["Zr", 0.3386, 0.9159, 0.8421], ["O", 0.6532, 0.5325, 0.3817], ["O", 0.8862, 0.3135, 0.7654], ["Zr", 0.8134, 0.097, 0.3976], ["Zr", 0.5788, 0.133, 0.6137], ["O", 0.4448, 0.9366, 0.6516], ["O", 0.3382, 0.4043, 0.7198], ["Zr", 0.0711, 0.7623, 0.5768], ["O", 0.2988, 0.0947, 0.318], ["Mg", 0.68, 0.7197, 0.3757], ["O", 0.0457, 0.3726, 0.675], ["O", 0.1538, 0.3837, 0.464], ["Zr", 0.9285, 0.6996, 0.6999], ["O", 0.8692, 0.6738, 0.8905], ["O", 0.7148, 0.9085, 0.3546], ["O", 0.3943, 0.8749, 0.7651], ["Zr", 0.5045, 0.8624, 0.3585], ["O", 0.4376, 0.2094, 0.6116], ["Zr", 0.1217, 0.064, 0.6278], ["Zr", 0.2827, 0.5281, 0.3967], ["O", 0.2543, 0.1061, 0.6996], ["Zr", 0.8449, 0.0922, 0.5733], ["Zr", 0.5273, 0.821, 0.731], ["O", 0.0094, 0.7813, 0.4919], ["O", 0.1829, 0.729, 0.8572], ["O", 0.1446, 0.9792, 0.5547], ["O", 0.5548, 0.4767, 0.6321], ["O", 0.9613, 0.5456, 0.5372], ["O", 0.647, 0.257, 0.8282], ["Zr", 0.1124, 0.5216, 0.7401], ["Zr", 0.6865, 0.6949, 0.6226], ["O", 0.8541, 0.478, 0.6853], ["O", 0.514, 0.6862, 0.7861], ["O", 0.7149, 0.344, 0.5852], ["O", 0.267, 0.5155, 0.5833], ["O", 0.3017, 0.9319, 0.4544], ["Zr", 0.6166, 0.7565, 0.4979], ["Zr", 0.4808, 0.4131, 0.4324], ["Zr", 0.7295, 0.3771, 0.7565], ["O", 0.0613, 0.8254, 0.3575], ["Mg", 0.816, 0.6172, 0.4917], ["O", 0.6323, 0.5965, 0.5376], ["Zr", 0.4486, 0.9286, 0.5066], ["O", 0.0802, 0.6765, 0.7519], ["O", 0.8445, 0.294, 0.4256], ["O", 0.1451, 0.9387, 0.8487], ["O", 0.2448, 0.2771, 0.6197], ["Zr", 0.5603, 0.3755, 0.5584], ["O", 0.2762, 0.8147, 0.5571], ["Mg", 0.2468, 0.4348, 0.6588], ["O", 0.7608, 0.7233, 0.6972], ["Zr", 0.9764, 0.9549, 0.4904], ["O", 0.9976, 0.857, 0.7621], ["O", 0.6946, 0.3357, 0.317], ["O", 0.0438, 0.1272, 0.5472], ["O", 0.4802, 0.1191, 0.5283], ["Mg", 0.0792, 0.2693, 0.8277], ["O", 0.2972, 0.6268, 0.6964], ["O", 0.8987, 0.1731, 0.8661], ["Zr", 0.1545, 0.0565, 0.7802], ["O", 0.2535, 0.244, 0.8274], ["O", 0.1976, 0.4652, 0.8029], ["O", 0.6605, 0.419, 0.4774], ["Zr", 0.7414, 0.407, 0.3966], ["O", 0.4924, 0.449, 0.8644], ["Zr", 0.4672, 0.2649, 0.8429], ["O", 0.5718, 0.2146, 0.698], ["Zr", 0.2, 0.3372, 0.5405], ["O", 0.5447, 0.7553, 0.6517], ["O", 0.5072, 0.2484, 0.4004], ["O", 0.3136, 0.3583, 0.3832], ["O", 0.2873, 0.7943, 0.3581], ["Mg", 0.1822, 0.1556, 0.3695], ["Mg", 0.2984, 0.0912, 0.4958], ["Zr", 0.8893, 0.1619, 0.713], ["O", 0.9743, 0.3159, 0.5505], ["O", 0.003, 0.1708, 0.3569], ["Zr", 0.0007, 0.4416, 0.4763], ["O", 0.7041, 0.0155, 0.7489], ["O", 0.7862, 0.7786, 0.4499], ["O", 0.6198, 0.0824, 0.3698], ["O", 0.1398, 0.7846, 0.2357], ["Zr", 0.4358, 0.3083, 0.6853], ["O", 0.4531, 0.9659, 0.2814], ["O", 0.5484, 0.9634, 0.8653], ["O", 0.7834, 0.8725, 0.5599], ["Zr", 0.0072, 0.7317, 0.8284], ["Zr", 0.5171, 0.1663, 0.3296], ["Mg", 0.721, 0.1232, 0.8272], ["O", 0.1819, 0.6166, 0.4441], ["O", 0.028, 0.1447, 0.7607], ["O", 0.8272, 0.5728, 0.7812], ["Zr", 0.9249, 0.4299, 0.6143], ["O", 0.3693, 0.3098, 0.5079], ["O", 0.1039, 0.6294, 0.6298], ["Zr", 0.343, 0.7223, 0.6159], ["O", 0.4612, 0.6656, 0.3511], ["O", 0.53, 0.3772, 0.7647], ["H", 0.0886, 0.7354, 0.2027], ["H", 0.0424, 0.2704, 0.3455], ["H", 0.1012, 0.4904, 0.31], ["H", 0.4725, 0.9595, 0.2426], ["H", 0.5583, 0.8837, 0.8746], ["H", 0.2988, 0.07, 0.9138], ["H", 0.7699, 0.6163, 0.8838], ["H", 0.8919, 0.1497, 0.9049]]}, "structure_after_r2scan": {"lattice_angstrom": [[11.0, 0.0, 0.0], [-5.5, 9.526, 0.0], [0.0, 0.0, 24.041]], "sites_fractional": [["Mo", 0.1977, 0.6417, 0.0602], ["S", 0.863, 0.3068, 0.996], ["S", 0.8655, 0.3099, 0.1262], ["Mo", 0.3645, 0.9751, 0.0614], ["S", 0.0301, 0.6414, 0.9954], ["S", 0.0291, 0.639, 0.1241], ["Mo", 0.1976, 0.1417, 0.0612], ["S", 0.864, 0.8101, 0.9963], ["S", 0.8634, 0.8069, 0.1264], ["Mo", 0.3642, 0.475, 0.0604], ["S", 0.0304, 0.141, 0.9964], ["S", 0.0316, 0.1429, 0.1262], ["Mo", 0.5307, 0.8083, 0.0609], ["S", 0.1973, 0.4747, 0.9952], ["S", 0.1982, 0.4758, 0.1254], ["Mo", 0.5308, 0.308, 0.0614], ["S", 0.1961, 0.9734, 0.997], ["S", 0.197, 0.9752, 0.126], ["Mo", 0.6974, 0.6418, 0.0605], ["S", 0.3643, 0.3075, 0.996], ["S", 0.3641, 0.3088, 0.1259], ["Mo", 0.8642, 0.9747, 0.062], ["S", 0.5309, 0.6422, 0.9954], ["S", 0.5305, 0.6412, 0.1255], ["Mo", 0.6986, 0.1416, 0.0624], ["S", 0.3646, 0.8096, 0.9956], ["S", 0.3638, 0.8076, 0.1259], ["Mo", 0.8627, 0.4737, 0.0602], ["S", 0.5343, 0.1417, 0.9977], ["S", 0.5306, 0.1415, 0.127], ["Mo", 0.0294, 0.8077, 0.061], ["S", 0.696, 0.474, 0.9954], ["S", 0.6977, 0.4754, 0.1256], ["Mo", 0.0311, 0.309, 0.0609], ["S", 0.6988, 0.9758, 0.9967], ["S", 0.6967, 0.9733, 0.1269], ["Mg", 0.3912, 0.0294, 0.7172], ["Zr", 0.2077, 0.8909, 0.3033], ["O", 0.1318, 0.07, 0.4423], ["O", 0.0825, 0.8763, 0.6523], ["O", 0.9347, 0.0683, 0.647], ["O", 0.845, 0.0586, 0.472], ["O", 0.9196, 0.5721, 0.4266], ["O", 0.7889, 0.197, 0.6386], ["O", 0.8624, 0.679, 0.6076], ["O", 0.5356, 0.8786, 0.4433], ["O", 0.3594, 0.094, 0.7902], ["Zr", 0.3967, 0.4927, 0.798], ["O", 0.6441, 0.0474, 0.5539], ["O", 0.3839, 0.1063, 0.9003], ["Zr", 0.1224, 0.7742, 0.4247], ["O", 0.4733, 0.7794, 0.5465], ["O", 0.1252, 0.4588, 0.3387], ["O", 0.4594, 0.5929, 0.4517], ["Zr", 0.3402, 0.9281, 0.8428], ["O", 0.6512, 0.5441, 0.3829], ["O", 0.8813, 0.3195, 0.7669], ["Zr", 0.8084, 0.106, 0.3982], ["Zr", 0.5775, 0.1424, 0.6151], ["O", 0.4463, 0.9465, 0.6534], ["O", 0.3363, 0.4136, 0.7202], ["Zr", 0.0682, 0.7714, 0.5772], ["O", 0.2929, 0.1017, 0.3175], ["Mg", 0.6778, 0.7311, 0.3748], ["O", 0.0429, 0.3816, 0.6756], ["O", 0.1504, 0.3935, 0.4647], ["Zr", 0.9273, 0.7092, 0.7007], ["O", 0.8706, 0.6723, 0.8924], ["O", 0.7102, 0.9195, 0.3544], ["O", 0.3932, 0.8851, 0.7662], ["Zr", 0.5001, 0.8731, 0.3592], ["O", 0.435, 0.2171, 0.6124], ["Zr", 0.1192, 0.073, 0.6278], ["Zr", 0.2783, 0.5342, 0.3972], ["O", 0.2517, 0.1159, 0.7001], ["Zr", 0.8421, 0.1014, 0.573], ["Zr", 0.5248, 0.8311, 0.7303], ["O", 0.0039, 0.7897, 0.4924], ["O", 0.1842, 0.7421, 0.8581], ["O", 0.1419, 0.9882, 0.5549], ["O", 0.5531, 0.4845, 0.6323], ["O", 0.9622, 0.5561, 0.5376], ["O", 0.645, 0.2686, 0.8292], ["Zr", 0.1101, 0.5321, 0.7401], ["Zr", 0.6845, 0.7017, 0.623], ["O", 0.8543, 0.4869, 0.6867], ["O", 0.511, 0.6976, 0.7865], ["O", 0.7134, 0.3541, 0.5859], ["O", 0.2646, 0.5249, 0.5838], ["O", 0.297, 0.9396, 0.456], ["Zr", 0.612, 0.7638, 0.4983], ["Zr", 0.4794, 0.423, 0.4329], ["Zr", 0.7279, 0.3878, 0.7573], ["O", 0.0569, 0.8336, 0.3575], ["Mg", 0.8108, 0.6263, 0.4891], ["O", 0.6292, 0.6034, 0.5369], ["Zr", 0.4466, 0.9402, 0.5074], ["O", 0.0788, 0.6869, 0.7532], ["O", 0.8409, 0.3037, 0.4248], ["O", 0.1428, 0.9508, 0.8499], ["O", 0.2434, 0.2867, 0.6198], ["Zr", 0.5572, 0.3811, 0.5583], ["O", 0.2752, 0.8281, 0.5593], ["Mg", 0.2437, 0.4431, 0.6595], ["O", 0.7586, 0.7313, 0.6977], ["Zr", 0.9724, 0.964, 0.4909], ["O", 0.9972, 0.8671, 0.7625], ["O", 0.6894, 0.3482, 0.3156], ["O", 0.0422, 0.1366, 0.5476], ["O", 0.48, 0.1324, 0.5283], ["Mg", 0.0765, 0.2789, 0.8272], ["O", 0.2948, 0.6368, 0.6967], ["O", 0.8971, 0.18, 0.8664], ["Zr", 0.1525, 0.0671, 0.7804], ["O", 0.2521, 0.2546, 0.8276], ["O", 0.1945, 0.475, 0.8026], ["O", 0.6567, 0.4249, 0.4771], ["Zr", 0.737, 0.4146, 0.3959], ["O", 0.4907, 0.461, 0.8649], ["Zr", 0.4652, 0.2766, 0.8433], ["O", 0.571, 0.2248, 0.6988], ["Zr", 0.1973, 0.3461, 0.541], ["O", 0.5421, 0.7624, 0.6516], ["O", 0.5042, 0.2587, 0.3989], ["O", 0.3101, 0.3657, 0.3844], ["O", 0.284, 0.8086, 0.3591], ["Mg", 0.1781, 0.1632, 0.3695], ["Mg", 0.2944, 0.0997, 0.4963], ["Zr", 0.8865, 0.1711, 0.713], ["O", 0.9716, 0.3248, 0.5508], ["O", 0.999, 0.1788, 0.3578], ["Zr", 0.9963, 0.4499, 0.4766], ["O", 0.7013, 0.0243, 0.7486], ["O", 0.7823, 0.791, 0.4494], ["O", 0.6153, 0.0936, 0.3686], ["O", 0.1321, 0.7795, 0.237], ["Zr", 0.4343, 0.3183, 0.6857], ["O", 0.446, 0.9736, 0.2813], ["O", 0.5482, 0.9757, 0.8666], ["O", 0.7805, 0.8805, 0.5596], ["Zr", 0.0075, 0.7426, 0.8293], ["Zr", 0.5131, 0.1775, 0.3274], ["Mg", 0.7212, 0.1363, 0.8272], ["O", 0.1767, 0.6246, 0.4434], ["O", 0.0261, 0.1539, 0.7605], ["O", 0.8261, 0.5835, 0.7821], ["Zr", 0.9225, 0.4395, 0.6147], ["O", 0.3654, 0.3178, 0.5078], ["O", 0.1007, 0.6386, 0.6309], ["Zr", 0.3402, 0.7304, 0.6158], ["O", 0.456, 0.676, 0.352], ["O", 0.5288, 0.3885, 0.7653], ["H", 0.0774, 0.722, 0.2063], ["H", 0.0388, 0.2777, 0.3455], ["H", 0.1028, 0.4925, 0.3057], ["H", 0.4681, 0.9666, 0.243], ["H", 0.5581, 0.8937, 0.8704], ["H", 0.285, 0.0771, 0.9054], ["H", 0.7714, 0.6161, 0.8845], ["H", 0.8894, 0.1363, 0.9018]]}, "definitions": "The barrier for holes is the channel's valence edge less the insulator's, and that for electrons is the insulator's conduction edge less the channel's. By our own rule, the glass's valence edge passes over one filled level for every 20 anions, which in oxides usually puts it 0.2 to 0.7 eV under the highest, and with nitrogen can put it further. Its conduction edge passes over up to as many empty levels that are spread over fewer than ten atoms.", "run_times": ["r²SCAN and HSE06 on the channel in our DFT code, 2 runs (3 to 12 atoms): 8 to 30 s each on 16 vCPUs (AMD EPYC, Intel Xeon).", "melt, quench and vibrations of the glass with PET-MAD, 6 runs (98 atoms): 1,348 to 2,539 s each on 4 vCPUs (AMD EPYC).", "r²SCAN relaxation of the glass in our DFT code, 6 runs (98 atoms): 128 to 372 s each on 16 vCPUs (AMD EPYC, Intel Xeon).", "levels of the glass in our DFT code, once with HSE06 and twice with dielectric-dependent PBE0, 6 runs (98 atoms): 221 to 658 s each on 16 vCPUs (AMD EPYC, Intel Xeon).", "melt and quench of the film with PET-MAD, 16 runs (124 atoms): 1,217 to 3,455 s each on 4 vCPUs (AMD EPYC, Intel Xeon).", "relaxation of the sheet on the film with PET-MAD and D3, 16 runs (160 atoms): 345 to 771 s each on 4 vCPUs (AMD EPYC, Intel Xeon).", "r²SCAN+rVV10 relaxation of the stack in our DFT code, 16 runs (160 atoms): 58 to 186 s each on 16 vCPUs (AMD EPYC, Intel Xeon)."]}